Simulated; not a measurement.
{"property": "hyperfine couplings of a paramagnetic defect, as ESR and ENDOR would see them", "host": "wurtzite GaN", "formula": "GaN", "defect": "Fe on a site of Ga next to Zn on a site of Ga", "symbol": "Fe_Ga–Zn_Ga", "charge": -1, "spin_S": "5/2", "method": "Every coupling is calculated by DFT, and not measured, in the plane-wave PAW program VASP 6.6.1 (a patched build), with the tensors as in Szász, Hornos, Marsman and Gali (Phys. Rev. B 88, 075202). Each is under its method's name: the screened hybrid HSE06; DD-PBE0, an unscreened hybrid with a share of 1/ε∞ = 0.184 of exact exchange (with ε∞ from r²SCAN in our DFT code); the meta-GGA r²SCAN; or the GGA PBEsol. With less exact exchange a trapped carrier tends to spread further. The cell has 156 sites, on r²SCAN's lattice from our DFT code, with the Γ point alone, a cutoff of 405 eV and the PAW files Fe_pv, Ga_d_GW, N and Zn_GW. The starting structure and the spin came from an earlier search over sites, shapes and spins, in r²SCAN and HSE06 in our DFT code. HSE06 relaxed it at that spin, aiming at forces under 0.05 eV/Å. Each method was then made self-consistent at that one structure and spin, from HSE06's orbitals. To show the one k-point's error, which is probably smaller in the hybrids, PBEsol was also run on a 2×2×2 Monkhorst–Pack mesh. The contact term includes VASP's perturbative term for the core's polarisation at Fe and N, which VASP finds with a GGA's potential in every method. It leaves out the frozen core's polarisation at Ga and Zn. No zero-field splitting is given, since this method can't give one for spins on heavier atoms or on separate anions. The calculation is scalar-relativistic, with no spin–orbit coupling, and so has no g shift and no orbital term. It has no vibrations either. Nuclear spins, moments and abundances are from EasySpin's table, after Stone (IAEA INDC(NDS)-0658 and 0650). For Zn the quadrupole moment is from Stone's later table (INDC(NDS)-0833).", "lab_check": "For transition-metal guests' own nuclei, the method missed its check against 28 measured couplings: HSE06's median error in a coupling's size was 39%, with 8 within 30%. DD-PBE0's was 39%, r²SCAN's 51% and PBEsol's 48%. Even the 16 d³ and d⁵ ions of V to Fe, which have little orbital moment, were all too small in size in HSE06, by 30 to 57%. The 5 d⁷ and d⁸ ions of Co, Ni and Cu, whose orbital term is left out, were all too large, by 15 to 216%. For nuclei other than transition-metal guests' own, the method passed its check against 73 measured couplings of 45 centres: HSE06's median error in a coupling's size was 7%, with 65 within 30%. DD-PBE0's was 7%, r²SCAN's 10% and PBEsol's 19%. HSE06's median error in 16 measured quadrupole couplings' sizes was 8%, and 58 of 71 centres had the point group of their source's model. Signs weren't checked, and many of the measured values were read from abstracts or from others' tables. Another 8 measured centres have no finished calculation.", "known_error": "In tests in HSE06 on a few centres, the largest coupling of the atom with the most spin changed by up to 7% in a cell twice as large (5 centres, in SiC, AlN, Si₃N₄ and HfO₂), by up to 3% with a higher cutoff and finer grids (9 centres), and by under 1% when relaxed further (10). In the first two of those tests, weaker couplings changed by up to 11% and 6%. All of those were at the Γ point. For five more centres in smaller cells of InGaZnO₄, In₂O₃ and ZnO, three of them at a mean-value point, the higher cutoff and finer grids changed none by over 4%. In narrower gaps the spin reaches further, and the errors are larger: for Se⁺ in Si, in PBEsol, 512 sites on a mesh changed the nearest Si's coupling by about 20%, and a weaker one by over a factor of two. Each PAW file was tested on a few small radicals or free ions, against all-electron X2C in PySCF in the same functional, with the coupling's operator by our own code. Each isotope below has VASP's error in a for the worst test with s-like spin, and for the worst with pure p or d spin, whose a comes from polarisation alone, where there was such a test. Those errors are percentages of the all-electron HSE06 value, and a positive one lies on the side away from zero. With p or d spin, much of r²SCAN's and PBEsol's difference from HSE06 in a is this error in the core's treatment, so b and the atoms' spins compare the functionals more fairly. The field gradients weren't tested in that way. Quadrupole couplings of B, Zn, Ga, Ge and In may be somewhat off. Searching 61 defects again, with three times the random moves, found a lower state at 7 of their 183 stable charges (4%).", "definitions": "Couplings are for H = S·A·I, with the state's whole spin S, and include the sign of the isotope's magnetic moment. The isotropic part a is the contact term. The axial part b is half of the dipolar principal value of largest size, so an axial tensor has a + 2b along its axis and a − b across it. At g = 2, 28.0 MHz splits a line by 1 mT. Vzz is the electric field gradient's principal value of largest size, and η is |Vxx − Vyy|/|Vzz|. In the methods other than HSE06, b and Vzz are from the principal values whose axes lie nearest to HSE06's. An atom's spin is the net spin, in electrons, of all the space that is nearer to it than to any other atom, so a vacancy's is shared among its neighbours. The parts by angular momentum are those within its PAW sphere, which misses much of a diffuse orbital and can take in some of a neighbour's. Places are in Å from the defect's middle. They and the axes are in the Cartesian frame of the primitive cell below. A small v is a vacancy.", "notes": ["Spin lies in the d shell of Fe. Except in high-spin d⁵ and octahedral d³, the missing orbital term can change its couplings by up to a factor of three, or even their sign."], "structure_in_HSE06": {"in_words": "One Zn lies on a 4-fold site of Ga, with 4 N at 2.02 to 2.03 Å. One Fe lies on a 4-fold site of Ga, with 4 N at 1.92 to 1.98 Å. Those two atoms are 3.17 Å apart.", "atoms_as_element_x_y_z_spin": ["Zn 0.80 -0.46 1.29 0.01", "Fe -0.80 0.46 -1.29 4.12", "N -0.87 0.50 0.63 0.20", "N 0.82 -0.47 -1.95 0.15", "N -0.80 2.32 -1.95 0.15", "N -2.41 -0.47 -1.95 0.15", "N 2.45 0.50 0.63 0.00", "N 0.79 -2.37 0.63 0.00", "N 0.79 -0.46 3.32 0.01"]}, "spin_on_all_atoms_by_element": {"HSE06": {"Fe": 4.12, "Ga": 0.1, "N": 0.76, "Zn": 0.01}, "DD-PBE0": {"Fe": 4.05, "Ga": 0.12, "N": 0.81, "Zn": 0.01}, "r²SCAN": {"Fe": 3.98, "Ga": 0.12, "N": 0.88, "Zn": 0.01}, "PBEsol": {"Fe": 3.81, "Ga": 0.17, "N": 0.99, "Zn": 0.02}, "PBEsol on the mesh": {"Fe": 3.81, "Ga": 0.18, "N": 0.99, "Zn": 0.02}}, "isotopes": {"⁵⁷Fe": {"I": "1/2", "γ/2π_MHz/T": 1.379, "natural_abundance_percent": 2.119, "tests_on_radicals": {"with pure d spin": {"all_electron_a_in_HSE06_MHz": -40.0, "VASP's_error_percent": {"HSE06": -3, "r²SCAN": 23, "PBEsol": 2}}}}, "⁶⁷Zn": {"I": "5/2", "γ/2π_MHz/T": 2.669, "Q_barn": 0.122, "natural_abundance_percent": 4.1, "tests_on_radicals": {"with s-like spin": {"all_electron_a_in_HSE06_MHz": 577, "VASP's_error_percent": {"HSE06": -2, "r²SCAN": -1, "PBEsol": 0}}, "VASP's_error_in_b_in_HSE06_percent": 3}}, "⁶⁹Ga": {"I": "3/2", "γ/2π_MHz/T": 10.248, "Q_barn": 0.171, "natural_abundance_percent": 60.108, "tests_on_radicals": {"with s-like spin": {"all_electron_a_in_HSE06_MHz": 1783, "VASP's_error_percent": {"HSE06": -1, "r²SCAN": -3, "PBEsol": 0}}, "with pure p spin": {"all_electron_a_in_HSE06_MHz": -310, "VASP's_error_percent": {"HSE06": 22, "r²SCAN": 31, "PBEsol": 5}}, "VASP's_error_in_b_in_HSE06_percent": -2}}, "¹⁴N": {"I": "1", "γ/2π_MHz/T": 3.078, "Q_barn": 0.02044, "natural_abundance_percent": 99.632, "tests_on_radicals": {"with s-like spin": {"all_electron_a_in_HSE06_MHz": 127, "VASP's_error_percent": {"HSE06": 2, "r²SCAN": 13, "PBEsol": 5}}, "with pure p spin": {"all_electron_a_in_HSE06_MHz": 26.2, "VASP's_error_percent": {"HSE06": 6, "r²SCAN": 67, "PBEsol": 22}}, "VASP's_error_in_b_in_HSE06_percent": 3}}}, "about_the_shells": "No symmetry was imposed on the runs. The approximate point group has those of the crystal's operations that keep the nearby atoms within 0.07 Å (0.2 Å in a flexible network, if its bonds match), and the main spins and their couplings within 15%, in HSE06 or on a mesh if one was run. Spins and tensors are averaged over it, since the supercell and its k-point often have less symmetry than the defect. Where they split like nuclei by more than that, the group found is too low. A shell is the nuclei of one element that lie about as far from the defect's middle and whose principal values match within about 5% of the largest, by symmetry or by chance. Its values are their mean, and its place, neighbours and axis are those of one of them. Only the defect's own atoms, those with the most spin and the most strongly coupled are given, and none that lies nearly as close to the defect's image in the next cell. The values are for one frozen structure, whose spin can be gathered on fewer atoms than ESR finds. A real centre that hops or tunnels between like distortions shows their average, and one on another of the host's sites may differ.", "approximate_point_group": "Cs", "shells": [{"nucleus": "⁵⁷Fe", "count": 1, "role": "the defect's own and the one with the most spin in HSE06", "place_Å": "-0.80 0.46 -1.29", "neighbours": "4 N at 1.92 to 1.98 Å", "spin_on_each_atom": {"HSE06": 4.122, "DD-PBE0": 4.054, "r²SCAN": 3.979, "PBEsol": 3.811, "PBEsol on the mesh": 3.811}, "spin_in_its_sphere_in_HSE06": {"s": 0.017, "p": 0.091, "d": 3.923}, "isotropic_a_MHz": {"HSE06": -15.2, "DD-PBE0": -14.4, "r²SCAN": -10.7, "PBEsol": -11.1, "PBEsol on the mesh": -11.1}, "core's_part_of_a_in_HSE06_MHz": -27.2, "axial_b_MHz": {"HSE06": -0.12, "DD-PBE0": -0.13, "r²SCAN": -0.13, "PBEsol": -0.15, "PBEsol on the mesh": -0.15}, "principal_values_in_HSE06_MHz": [-15.5, -15.1, -15.1], "axis_of_b_in_HSE06": "0.82 -0.47 -0.34"}, {"nucleus": "⁶⁷Zn", "count": 1, "role": "the defect's own", "place_Å": "0.80 -0.46 1.29", "from_the_nearest_atom_with_the_most_spin_Å": 3.17, "neighbours": "4 N at 2.02 to 2.03 Å", "spin_on_each_atom": {"HSE06": 0.011, "DD-PBE0": 0.013, "r²SCAN": 0.015, "PBEsol": 0.021, "PBEsol on the mesh": 0.021}, "spin_in_its_sphere_in_HSE06": {"s": 0.001, "p": 0.005, "d": 0.005}, "isotropic_a_MHz": {"HSE06": 0.88, "DD-PBE0": 1.03, "r²SCAN": 1.0, "PBEsol": 1.59, "PBEsol on the mesh": 1.67}, "axial_b_MHz": {"HSE06": 0.33, "DD-PBE0": 0.36, "r²SCAN": 0.4, "PBEsol": 0.5, "PBEsol on the mesh": 0.5}, "principal_values_in_HSE06_MHz": [1.55, 0.73, 0.37], "axis_of_b_in_HSE06": "0.80 -0.46 0.37", "quadrupole_coupling_eQVzz/h_MHz": {"HSE06": 2.48, "DD-PBE0": 2.71, "r²SCAN": 2.93, "PBEsol": 3.65, "PBEsol on the mesh": 3.68}, "η_in_HSE06": 0.46}, {"nucleus": "⁶⁹Ga", "count": 2, "place_Å": "-0.80 2.29 1.28", "from_the_nearest_atom_with_the_most_spin_Å": 3.16, "neighbours": "4 N at 1.91 to 1.96 Å", "spin_on_each_atom": {"HSE06": 0.013, "DD-PBE0": 0.014, "r²SCAN": 0.015, "PBEsol": 0.019, "PBEsol on the mesh": 0.019}, "spin_in_its_sphere_in_HSE06": {"s": 0.002, "p": 0.008, "d": 0.004}, "isotropic_a_MHz": {"HSE06": 8.67, "DD-PBE0": 9.68, "r²SCAN": 10.5, "PBEsol": 13.5, "PBEsol on the mesh": 14.2}, "axial_b_MHz": {"HSE06": 1.32, "DD-PBE0": 1.4, "r²SCAN": 1.42, "PBEsol": 1.67, "PBEsol on the mesh": 1.66}, "principal_values_in_HSE06_MHz": [11.3, 7.72, 6.99], "axis_of_b_in_HSE06": "0.05 0.93 0.35", "quadrupole_coupling_eQVzz/h_MHz": {"HSE06": -10.0, "DD-PBE0": -9.73, "r²SCAN": -9.38, "PBEsol": -8.55, "PBEsol on the mesh": -8.57}, "η_in_HSE06": 0.17}, {"nucleus": "⁶⁹Ga", "count": 2, "place_Å": "-0.79 2.30 -3.90", "from_the_nearest_atom_with_the_most_spin_Å": 3.19, "neighbours": "4 N at 1.94 to 1.95 Å", "spin_on_each_atom": {"HSE06": 0.008, "DD-PBE0": 0.009, "r²SCAN": 0.009, "PBEsol": 0.013, "PBEsol on the mesh": 0.013}, "spin_in_its_sphere_in_HSE06": {"s": 0.002, "p": 0.004, "d": 0.003}, "isotropic_a_MHz": {"HSE06": 6.46, "DD-PBE0": 7.18, "r²SCAN": 7.72, "PBEsol": 10.4, "PBEsol on the mesh": 10.5}, "axial_b_MHz": {"HSE06": 0.9, "DD-PBE0": 0.94, "r²SCAN": 0.94, "PBEsol": 1.1, "PBEsol on the mesh": 1.1}, "principal_values_in_HSE06_MHz": [8.26, 5.95, 5.18], "axis_of_b_in_HSE06": "0.00 -0.11 0.99", "quadrupole_coupling_eQVzz/h_MHz": {"HSE06": 1.43, "DD-PBE0": 1.53, "r²SCAN": 1.69, "PBEsol": 1.92, "PBEsol on the mesh": 1.98}, "η_in_HSE06": 0.27}, {"nucleus": "⁶⁹Ga", "count": 1, "place_Å": "0.80 -0.46 -3.89", "from_the_nearest_atom_with_the_most_spin_Å": 3.19, "neighbours": "4 N at 1.94 to 1.95 Å", "spin_on_each_atom": {"HSE06": 0.008, "DD-PBE0": 0.009, "r²SCAN": 0.009, "PBEsol": 0.012, "PBEsol on the mesh": 0.012}, "spin_in_its_sphere_in_HSE06": {"s": 0.002, "p": 0.004, "d": 0.003}, "isotropic_a_MHz": {"HSE06": 6.06, "DD-PBE0": 6.76, "r²SCAN": 7.2, "PBEsol": 9.72, "PBEsol on the mesh": 10.3}, "axial_b_MHz": {"HSE06": 0.89, "DD-PBE0": 0.93, "r²SCAN": 0.92, "PBEsol": 1.07, "PBEsol on the mesh": 1.06}, "principal_values_in_HSE06_MHz": [7.84, 5.56, 4.78], "axis_of_b_in_HSE06": "-0.10 0.06 0.99", "quadrupole_coupling_eQVzz/h_MHz": {"HSE06": -2.05, "DD-PBE0": -2.04, "r²SCAN": -1.96, "PBEsol": -2.08, "PBEsol on the mesh": -2.04}, "η_in_HSE06": 0.14}, {"nucleus": "⁶⁹Ga", "count": 2, "place_Å": "2.39 0.46 -1.29", "from_the_nearest_atom_with_the_most_spin_Å": 3.19, "neighbours": "4 N at 1.91 to 1.96 Å", "spin_on_each_atom": {"HSE06": 0.008, "DD-PBE0": 0.009, "r²SCAN": 0.01, "PBEsol": 0.013, "PBEsol on the mesh": 0.014}, "spin_in_its_sphere_in_HSE06": {"s": 0.002, "p": 0.004, "d": 0.003}, "isotropic_a_MHz": {"HSE06": 5.91, "DD-PBE0": 6.57, "r²SCAN": 6.88, "PBEsol": 9.26, "PBEsol on the mesh": 9.89}, "axial_b_MHz": {"HSE06": 0.86, "DD-PBE0": 0.91, "r²SCAN": 0.91, "PBEsol": 1.07, "PBEsol on the mesh": 1.06}, "principal_values_in_HSE06_MHz": [7.64, 5.44, 4.64], "axis_of_b_in_HSE06": "0.88 0.37 0.29", "quadrupole_coupling_eQVzz/h_MHz": {"HSE06": -11.1, "DD-PBE0": -11.0, "r²SCAN": -10.6, "PBEsol": -10.6, "PBEsol on the mesh": -10.5}, "η_in_HSE06": 0.1}, {"nucleus": "⁶⁹Ga", "count": 2, "place_Å": "-2.39 3.22 -1.30", "from_the_nearest_atom_with_the_most_spin_Å": 3.19, "neighbours": "4 N at 1.94 to 1.95 Å", "spin_on_each_atom": {"HSE06": 0.008, "DD-PBE0": 0.009, "r²SCAN": 0.009, "PBEsol": 0.013, "PBEsol on the mesh": 0.013}, "spin_in_its_sphere_in_HSE06": {"s": 0.002, "p": 0.004, "d": 0.004}, "isotropic_a_MHz": {"HSE06": 5.9, "DD-PBE0": 6.66, "r²SCAN": 6.99, "PBEsol": 9.69, "PBEsol on the mesh": 10.7}, "axial_b_MHz": {"HSE06": 0.84, "DD-PBE0": 0.89, "r²SCAN": 0.89, "PBEsol": 1.05, "PBEsol on the mesh": 1.03}, "principal_values_in_HSE06_MHz": [7.59, 5.46, 4.66], "axis_of_b_in_HSE06": "0.77 -0.57 -0.28", "quadrupole_coupling_eQVzz/h_MHz": {"HSE06": -1.87, "DD-PBE0": -1.85, "r²SCAN": -1.88, "PBEsol": -1.83, "PBEsol on the mesh": -1.86}, "η_in_HSE06": 0.78}, {"nucleus": "¹⁴N", "count": 1, "place_Å": "-0.87 0.50 0.63", "from_the_nearest_atom_with_the_most_spin_Å": 1.92, "neighbours": "2 Ga at 1.91 Å, 1 Fe at 1.92 Å and 1 Zn at 2.03 Å", "spin_on_each_atom": {"HSE06": 0.204, "DD-PBE0": 0.216, "r²SCAN": 0.228, "PBEsol": 0.25, "PBEsol on the mesh": 0.248}, "spin_in_its_sphere_in_HSE06": {"s": 0.011, "p": 0.128}, "isotropic_a_MHz": {"HSE06": 5.34, "DD-PBE0": 5.18, "r²SCAN": 6.82, "PBEsol": 4.67, "PBEsol on the mesh": 4.72}, "core's_part_of_a_in_HSE06_MHz": -1.95, "axial_b_MHz": {"HSE06": 0.89, "DD-PBE0": 0.9, "r²SCAN": 0.91, "PBEsol": 0.81, "PBEsol on the mesh": 0.81}, "principal_values_in_HSE06_MHz": [7.12, 4.83, 4.06], "axis_of_b_in_HSE06": "0.11 -0.06 0.99", "quadrupole_coupling_eQVzz/h_MHz": {"HSE06": 0.74, "DD-PBE0": 0.72, "r²SCAN": 0.71, "PBEsol": 0.67, "PBEsol on the mesh": 0.68}, "η_in_HSE06": 0.91}], "agreement_between_methods": {"about": "Each is against HSE06. The overlap is 1 − Σ|s − s′|/Σ(|s| + |s′|) over all atoms, and is 1 where their spins are the same. The counts and the mean are over the shells above that have a principal value of 5 MHz or more in HSE06, and the mean is of the changes' sizes, in the principal value whose axis lies nearest to that of HSE06's largest.", "DD-PBE0": {"overlap_of_the_atoms'_spins": 0.99, "shells_with_the_same_sign_of_a": "7 of 7", "same_strongest_shell": true, "mean_change_in_the_largest_principal_value_percent": 8}, "r²SCAN": {"overlap_of_the_atoms'_spins": 0.97, "shells_with_the_same_sign_of_a": "7 of 7", "same_strongest_shell": false, "mean_change_in_the_largest_principal_value_percent": 19}, "PBEsol": {"overlap_of_the_atoms'_spins": 0.94, "shells_with_the_same_sign_of_a": "7 of 7", "same_strongest_shell": false, "mean_change_in_the_largest_principal_value_percent": 42}}, "host_crystal": {"space_group": "P6_3mc", "primitive_cell_Å": ["3.1839 0.0000 0.0000", "-1.5920 2.7574 0.0000", "0.0000 0.0000 5.1846"], "supercell_matrix": [[3, -1, 1], [-2, -3, 2], [1, -2, -2]], "nearest_image_Å": 12.6}, "run_times": ["a rough start in PBEsol or PBEsol+U, an HSE06 relaxation, and the couplings in HSE06 and then in the three other methods, and in PBEsol on a mesh, in VASP (156 atoms): 6,796 s on 32 vCPUs (Intel Xeon)."]}